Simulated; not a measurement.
{"formula": "DyPtSb", "space_group": "F-43m", "property": "refractive index and optical absorption", "method": {"name": "r²SCAN by independent particles, moved to HSE06's gap, without excitons, local fields, phonons or spin–orbit coupling", "program": "our DFT code", "known_error": "In our test on PbTe, whose gap spin–orbit coupling nearly closes, this method falsely made it a solar cell of 28% efficiency."}, "notes": ["The 4f electrons of Dy are held in the core, so every transition from or to them is missing, and the real crystal can absorb light below these onsets.", "The remaining notes are on the crystal's structure and ground state.", "Dy is calculated as trivalent, with its 4f electrons held in the core, so their moment and levels are left out. Its PAW file is pslibrary's, regenerated with an added f projector that was set by agreement with VASP.", "The ground state's band edges weren't searched for again with spin–orbit coupling, so its gap with that may be too wide. The ground state's two gaps alone don't show whether spin–orbit coupling has inverted the bands.", "With spin–orbit coupling a gap in r²SCAN is usually too narrow, unless the bands are inverted, so it needn't be nearer the real one than the gap without.", "The ground state's values with spin–orbit coupling are our DFT code's without it, plus the changes that VASP finds in r²SCAN, since our DFT code can't add it with our PAW files that hold 4f electrons in the core."], "caution": "Some of these results are doubtful; see the notes after them.", "values": {"refractive_index_at_long_wavelengths": 4.0, "electronic_permittivity": 16.0, "refractive_index_at_589_nm": 4.83, "abbe_number": null, "onset_of_direct_absorption_at_1_per_μm_eV": 0.84, "onset_above_band_gap_eV": 0.06, "onset_of_direct_absorption_at_10_per_μm_eV": 1.58, "direct_absorption_at_589_nm_per_μm": 24, "efficiency_of_an_ideal_solar_cell_0.5_μm_thick_by_direct_absorption_percent": 24.1}, "structure": {"cell": {"a": 6.568}, "sites": [["Dy", "4a", 0, 0, 0], ["Pt", "4c", 0.25, 0.25, 0.25], ["Sb", "4b", 0.5, 0.5, 0.5]], "relaxed_in": "r²SCAN", "starting_structure": "a calculated one from the Materials Project"}, "ground_state": {"method": "r²SCAN", "program": "our DFT code", "energy_above_hull_meV_per_atom": 0, "magnetic_order_without_4f_moments": "none"}, "notes_on_the_results": {"notes": ["Spin–orbit coupling takes much of r²SCAN's gap, so this spectrum, which lacks it, may be far from the real one.", "Every transition is moved up by 0.34 eV, which makes the least direct gap 0.77 eV, as in HSE06. That is also its band gap.", "The transition across r²SCAN's least direct gap, at Γ, is allowed: its Kane energy 2|p|²/m is 8.98 eV, as a mean over polarisations. That is summed over the 3 transitions within about 0.03 eV of the lowest.", "Up to 8 eV, the mean ε₂, smoothed, has peaks of 24 at 2.9 eV, 14 at 4.8 eV and 12 at 6.8 eV.", "Light of 589 nm lies above the direct gap, so the index there is the real part of a complex one, which we haven't tested and which can change fast with the wavelength. The index rises by 0.1411 from 656 to 486 nm, for an Abbe number of 27.1, which doesn't count, since the crystal absorbs at or near those wavelengths.", "Sunlight (AM1.5G) offers 56.1 mA/cm² above the band gap of 0.77 eV, of which a film 500 nm thick on a mirror, with no reflection at its front, absorbs 53.3. With only the radiative loss of a perfect absorber with that gap, a film's efficiency would be 24.1%.", "Spin–orbit coupling, which is left out, may take much of so narrow a gap or invert it, which would make this spectrum's edge false.", "The onsets share the error of HSE06's gap. We have no test on a narrow gap among heavy atoms with 4f electrons in the core, and in our tests on 56 compounds of Tl, Pb or Bi, HSE06 without spin–orbit coupling missed the measured gap by 0.5 eV on average, and was usually too wide.", "The remaining notes are on the crystal's structure and ground state.", "Without spin–orbit coupling, a narrow gap in r²SCAN of a compound of Sb, Te, Hg or Tl can be too wide as well as too narrow."]}, "run_times": {"this_property": ["Our DFT code, HSE06 single point (3 atoms, 6×6×6 k-mesh): 10 s on 16 vCPUs (AMD EPYC).", "Our DFT code, r²SCAN single point with independent-particle optics, 2 runs (3 atoms, 432 k-points): 6 s (1 k-point for the optics, 15 empty bands) and 18 s (24 empty bands) on 4 vCPUs (AMD EPYC).", "Together these used 4.3 vCPU-minutes."]}}